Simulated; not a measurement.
{"formula": "Na3PtO4", "space_group": "P2/c", "property": "Bader charges", "method": {"name": "r²SCAN, with Bader's analysis of the density", "program": "our DFT code", "known_error": "In our tests on over 100 crystals, our DFT code's and VASP's mean charges of an element differed by 0.01 e in the median, and by about 0.3 e at most, in perchlorates, where our DFT code's match a calculation with all the electrons."}, "notes": ["Sites are numbered by element in the order of the structure's list, and are given only where an element's atoms differ by 0.05 e or more.", "A Bader charge is not an oxidation state: in a salt it's usually smaller, and in an alloy it also counts how the atoms share the space.", "Our own script averages the atoms' charges, and gives any maximum of the density on a bond between two like atoms of a non-metal or metalloid to those atoms.", "The values leave out spin–orbit coupling.", "The remaining notes are on the crystal's structure and ground state.", "The ground state's band edges weren't searched for again with spin–orbit coupling, so its gap with that may be too wide. The ground state's two gaps alone don't show whether spin–orbit coupling has inverted the bands.", "r²SCAN can choose the wrong magnetic order, or give one to a crystal that really has none."], "caution": "The crystal's structure or ground state is in some doubt; see the notes after the results.", "structure": {"cell": {"a": 5.626, "b": 6.41, "c": 5.473, "beta": 109.66}, "sites": [["Na", "2e", 0, 0.1163, 0.25], ["Na", "2e", 0, 0.6176, 0.25], ["Na", "2f", 0.5, 0.8859, 0.25], ["Pt", "2f", 0.5, 0.3796, 0.25], ["O", "4g", 0.2768, 0.1695, 0.0329], ["O", "4g", 0.3008, 0.3926, 0.5022]], "relaxed_in": "r²SCAN", "starting_structure": "a calculated one from the Alexandria database"}, "values": {"mean_charges_e": {"Na": 0.87, "Pt": 1.71, "O": -1.08}, "charges_of_unlike_sites_e": {"O1": -1.11, "O2": -1.04}, "mean_basin_volumes_Å3": {"Na": 7.8, "Pt": 12.4, "O": 14.3}}, "ground_state": {"method": "r²SCAN", "program": "our DFT code", "energy_above_hull_meV_per_atom": 8, "magnetic_order": "antiferromagnetic"}, "notes_on_the_results": {"notes": ["The remaining notes are on the crystal's structure and ground state.", "In r²SCAN, a gap as narrow as this crystal's is often half the real one, or less."]}, "run_times": {"this_property": ["Our DFT code, r²SCAN single point with Bader charges (32 atoms, 240 k-points, spin-polarised): 1.7 min on 16 vCPUs (Intel Xeon)."]}}